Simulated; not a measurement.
{"formula": "Ta5Fe4Ru", "space_group": "P4/mmm", "property": "Mössbauer parameters", "of": {"nucleus": "99Ru"}, "method": {"name": "r²SCAN", "program": "dft", "known_error": "In our tests its isomer shifts missed 11 measured ones by 0.06 mm/s on average, of a range of 1.9."}, "notes": ["The parameters are for atoms at rest. Velocities are for the γ ray of 89.4 keV. The coupling is eQVzz, for the excited level's tabulated quadrupole moment Q of +231 mb (Stone, IAEA, INDC(NDS)-0833, 2021).", "The hyperfine field rests on the calculated magnetic order, leaves out its orbital and dipolar parts, which can be as large, and isn't given as a value. In our tests on two oxides, with parallel spins, it was 0.9 and 2.9 times the measured one.", "The isomer shift is against Ru metal, from the density at the nucleus by a straight line that is fitted to the measured shifts of 11 sites. Four of those are complex ions, which we calculated in salts of our own choice. We haven't compared this nucleus's calculated couplings with measured ones.", "Spin–orbit coupling is left out, which can move the gradients at and beside Ta. In our tests it moved some heavy elements' by next to nothing, and Bi's in Bi₂Se₃ by over half.", "The gradients are those of the magnetic state, whose order, uneven filling of the orbitals or slight distortion can give a site a gradient or an asymmetry that the structure's symmetry forbids.", "The remaining notes are on the crystal's structure and ground state.", "r²SCAN puts the magnetic metals Cr, Fe and Co too low in energy beside many of their compounds, so one that has been made can seem unstable, most of all where that element is among its competing phases.", "r²SCAN can give a metal moments that are too large, or that the real one lacks, and can choose the wrong order."], "values": {"sites": {"Ru": {"isomer_shift_mm_per_s": 0.03, "quadrupole_coupling_mm_per_s": -0.06, "Vzz_1e21_V_per_m2": -0.8, "asymmetry": 0, "Vzz_axis": "along c", "contact_hyperfine_field_T": null}}}, "structure": {"cell": {"a": 3.079, "c": 15.477}, "sites": [["Ta", "1a", 0, 0, 0], ["Ta", "2g", 0, 0, 0.1967], ["Ta", "2g", 0, 0, 0.3934], ["Fe", "2h", 0.5, 0.5, 0.0983], ["Fe", "2h", 0.5, 0.5, 0.2983], ["Ru", "1d", 0.5, 0.5, 0.5]], "relaxed_in": "r²SCAN", "starting_structure": "a calculated one from the Alexandria database"}, "ground_state": {"method": "r²SCAN", "program": "dft", "energy_above_hull_meV_per_atom": 41, "magnetic_order": "ferromagnetic"}, "notes_on_the_results": {"notes": ["At Ru the calculation gives a contact hyperfine field of +0.7 T, counted as positive along the crystal's net spin moment.", "By Löwdin's projections, Ru's d orbitals hold 7.34 electrons, and dxy + dx²−y² − (dxz + dyz)/2 − dz² is +0.05, with z along the axis of Vzz. These counts move charge from anions to cations, so they compare only between sites with like neighbours, and to about 0.03 electron. A positive imbalance makes Vzz more positive, but uneven p orbitals, which aren't counted, often outweigh it."]}, "run_times": {"this_property": ["r²SCAN single point with electric field gradients, 2 runs (10 atoms, spin-polarised): 59 s (1,350 k-points) and 93 s (2,704 k-points) on 16 vCPUs (AMD EPYC).", "r²SCAN single point (10 atoms, 576 k-points, spin-polarised): 96 s on 4 vCPUs (AMD EPYC).", "Together these used 47 vCPU-minutes."]}}